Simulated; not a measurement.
{"formula": "BaMnAsO6", "space_group": "P312", "property": "optical response and colour of a metal", "method": {"name": "r²SCAN+U (U = 1.7 eV on Mn)", "program": "dft", "known_error": "In our tests on 21 metals, its reflectance near 633 nm missed the measured one by 4 percentage points in the median, but by 19 to 28 in copper, TiN and AuAl₂, and in an earlier test by 38 in VN."}, "notes": ["The spectrum is that of independent particles, without local fields or spin–orbit coupling. The free electrons' damping isn't calculated, but taken as 0.1 eV. The transitions between bands are smeared by 0.1 eV, and their lifetimes, which would smooth peaks and dips, are left out.", "A reflectance is a flat surface's at normal incidence, and the colour is that of its mirror reflection in daylight. They and ε are means over polarisations. The film is free-standing and has that mean ε, and the sunlight is AM1.5G. The sphere is far smaller than the wavelength, and a value for a range is a mean over photon energy.", "These are the figures of the magnetic order that is given, and can change much with that order. The plasma energy and colour can be far off if the moments are false.", "The remaining notes are on the crystal's structure and ground state.", "r²SCAN+U can choose the wrong magnetic order, or give one to a crystal that really has none."], "caution": "Some of these results are doubtful; see the notes after them.", "values": {"unscreened_plasma_energy_of_free_electrons_eV": null, "polarisation_of_plasmon_and_onset": "none, as they are those of the mean ε", "lowest_plasmon_eV": null, "interband_onset_eV": null, "reflectance_percent": {"450 nm": 14, "550 nm": 12, "633 nm": 8, "650 nm": 7}, "permittivity_at_633_nm": {"ε1": 3.1, "ε2": 0.24}, "interband_ε2": {"0.5 eV": 14, "0.75 eV": 7.4, "1 eV": 4.6, "1.25 eV": 4.7, "1.5 eV": 1.1, "2 eV": 0.18, "3 eV": 1.5, "5 eV": 2.3}, "colour_CIELAB": {"L*": 40, "a*": -5, "b*": -8, "C*": 10}, "sunlight_absorbed_by_an_opaque_piece_percent": 83, "daylight_through_a_10_nm_film_percent": 94, "width_of_hyperbolic_range_eV": 0.0, "absorption_of_a_small_sphere_in_water_um2_per_um3": {"400 to 700 nm": 2.6, "700 to 1350 nm": 11}, "mean_interband_ε2_from_800_to_2500_nm": 5.8}, "structure": {"cell": {"a": 4.936, "c": 5.832}, "sites": [["Ba", "1a", 0, 0, 0], ["Mn", "1d", "1/3", "2/3", 0.5], ["As", "1f", "2/3", "1/3", 0.5], ["O", "6l", 0.394, 0.0072, 0.3193]], "relaxed_in": "r²SCAN+U (U = 1.7 eV on Mn)", "starting_structure": "a calculated one from the Alexandria database"}, "ground_state": {"method": "r²SCAN+U", "program": "dft", "energy_above_hull_meV_per_atom": 121, "magnetic_order": "ferromagnetic"}, "notes_on_the_results": {"notes": ["In this method it is a semimetal, whose few free carriers depend on how the Fermi level is smeared. Their plasma energy comes out about 0.3 eV, which is too rough to count as a value, and the plasmon gets none either.", "Up to 8 eV, the mean ε₂ of the transitions between bands has local peaks of 4.1 at 3.9 eV, 4.9 at 5.6 eV and 3.0 at 7.4 eV. It is already over 1 at 0.3 eV, the lowest energy that is looked at, so no onset is given. But it falls under 1 higher up. Counting only energies below 5 eV, it stays there longest from 1.52 eV, and that stretch ends at 2.91 eV.", "Between 0.5 and 5 eV, a small sphere of it in water absorbs with its most prominent peak at 1.40 eV, where its cross-section for each volume is 24 μm² per μm³ and ε is −1.3 + 2.9i for the polarisation that absorbs most. The sphere's plasmon needs ε₁ near −3.5 and a small ε₂.", "From 0.53 eV to 1.00 eV, ε₁ is negative for one polarisation and positive for another, and that is the widest of several such stretches. But to count as hyperbolic it has to be larger in size than ε₂ in both, and no such range is 0.05 eV wide. Within that stretch it comes nearest at 0.64 eV, where ε is −2.8 + 13i across c and 5.2 + 3.4i along c.", "The remaining notes are on the crystal's structure and ground state.", "The Mn ions lie on a symmetry axis and, by a rough count from the net moment, may have their d level partly filled, and no run started from a Jahn–Teller distortion that alternates from ion to ion. So r²SCAN+U could have missed a gap that needs such a distortion, or an order of the orbitals or charges.", "The crystal comes out as a metal with its U, which suits insulators: a U favours moments, and an order of charges or orbitals that would open a gap can be missed."]}, "run_times": {"this_property": ["r²SCAN+U single point with independent-particle optics (9 atoms, 10×10×10 k-mesh, 89 bands, k·p interpolation between the k-points, spin-polarised): 51 s on 16 vCPUs (AMD EPYC)."]}}